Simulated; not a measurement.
{"formula": "MoNiP2", "space_group": "P6_3/mmc", "property": "plasma frequency and Fermi velocity", "method": {"name": "r²SCAN", "program": "The DFT code and BoltzTraP2 26.3.1", "known_error": "In our tests on 28 metals, its plasma frequencies missed the measured ones by 13% in the median and were mostly too high, most of all in the magnets Fe and FeSn, at 1.7 and 2.6 times the measured."}, "notes": ["BoltzTraP2 interpolated the bands from 1029 irreducible k-points. The sums over the Fermi surface are at 300 K, without spin–orbit coupling. The plasma frequency is Drude's, unscreened. All electrons are taken to have one mean free path λ, which isn't calculated. Correlations that make electrons heavier are left out."], "values": {"plasma_frequency_eV": 3.4, "rms_fermi_velocity_1e5_m_per_s": 4.78, "resistivity_times_mean_free_path_1e-16_ohm_m2": 20.8, "lowest_plasma_frequency_eV": 3.34, "highest_plasma_frequency_eV": 3.51, "resistivity_times_mean_free_path_along_best_axis_1e-16_ohm_m2": 20.1, "resistivity_times_mean_free_path_along_worst_axis_1e-16_ohm_m2": 21.2}, "structure": {"cell": {"a": 3.333, "c": 11.124}, "sites": [["Mo", "2b", 0, 0, 0.25], ["Ni", "2a", 0, 0, 0], ["P", "4f", "1/3", "2/3", 0.1121]], "relaxed_in": "r²SCAN", "starting_structure": "a calculated one from the Materials Project"}, "ground_state": {"method": "r²SCAN", "program": "dft", "energy_above_hull_meV_per_atom": 0, "magnetic_order": "none"}, "notes_on_the_results": {"notes": ["The plasma frequency is 3.34 eV in the ab plane and 3.51 along c, with a root mean square of 3.40.", "The resistivity times λ is 21.2 × 10⁻¹⁶ Ω m² in the ab plane and 20.1 along c, with a harmonic mean of 20.8."]}, "run_times": {"this_property": ["r²SCAN single point with band energies, 2 runs (8 atoms, 576 k-points): 9 s (bands at 72 k-points) and 13 s (bands at 176 k-points) on 4 vCPUs (AMD EPYC).", "r²SCAN single point with band energies, 5 runs (8 atoms, 576 k-points): from 7 s (bands at 320 k-points) to 12 s (bands at 1,029 k-points) on 16 vCPUs (AMD EPYC), summing to 41 s.", "BoltzTraP2, band interpolation and Boltzmann transport, 4 runs (8 atoms, 4 bands): from 5 s (72 irreducible k-points) to 12 s (1,029 irreducible k-points) on 4 vCPUs (Intel Xeon), summing to 29 s.", "Together these used 14 vCPU-minutes."]}}